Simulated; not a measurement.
{"title": "The resistivity that dilute Cl adds to CaSi", "method": "Plane-wave PAW DFT in our DFT code, at 570 eV with a Fermi–Dirac smearing of 0.1 eV. In a small cell of 64 sites, r²SCAN relaxed each defect from one or more shaken starts with no symmetry, and the lowest end was searched for lower electronic and magnetic states in each functional but LAK, which is run without spin, and only where r²SCAN finds no moment. A moment that gains under 0.01 eV is dropped. That form, and up to two within 0.2 eV of it, were then relaxed with their symmetry held in a large cell of 192 sites at the crystal's own lattice, which chose between them. The resistivity is that of a lone defect in the infinite metal, to all orders in the large cell's self-consistent potential (on 3×3×3 k-points), and is averaged over its equivalent sites and orientations. One at.% is one defect for each 100 of the crystal's atoms. PBEsol, RPBE and LAK take the same structure, scaled to their own volume of the crystal. It's the cold, dilute limit, with no phonons, clusters or Kondo effect, and with no spin–orbit coupling unless that is named.", "our tests": "In our r²SCAN tests on about ten symmetric defects in six good metals, a denser mesh or a smearing of 0.04 eV changed the resistivity by at most 2%, and a cell of half the size by at most 4% (or 5% for one very weak scatterer). On 28 impurities' places, about twice as many fresh starts of the same kinds found nothing lower by more than about 0.01 eV, but other kinds of start often did. The functionals' spread is no bound on the error. Every guest between the sites also had a separate search, which began with it in a host atom's place. That found a lower form for about one in twelve, all in compounds, and their records give that form or tell of it. About half of all the guests between the sites also had a wider search in VASP, which led to a form lower than ours for about 4% of them, so some of the rest probably have one too. Where H, B, C, N, O, F, P, S, Cl or Ar stands for a host atom, it was also searched from farther off that site. That found a lower form or pair at about one site in five, as their records say. Other guests had that search only in a few roomy hosts. About 600 of the searched sites also had a wider search in VASP, which led to a still lower form or pair at about 4% of them, so some of the rest probably have one too.", "lab check": "This method passed its lab check on elemental metals. The main method differed from the measured residual resistivities of 67 solutes and vacancies, in 12 elemental metals, by 30% on average, where our limit for passing is 35%. The 6 vacancies were off by a factor of 1.6 on average (5 too high), and the 12 solutes in cobalt by a factor of 1.6 on average (11 too low). The worst was a magnetic solute, too low by a factor of 4.9 in r²SCAN, but within a quarter in three other functionals. The main method differed from 6 less certain values, among them Ru's only two, by a factor of 2.3 on average. We found no measurement for Rh, Ir or a compound.", "host": {"formula": "CaSi", "structure": "CrB type", "space group": "Cmcm (63)", "a, b and c in r²SCAN, Å": [4.542, 10.705, 3.899]}, "defects": [{"defect": "Cl between the sites", "the added resistivity in the dilute limit, in µΩ·cm per at.%, as a mean over directions": {"r²SCAN": 20.3, "PBEsol": 17.6, "RPBE": 17.9, "LAK": 23.5}, "the methods' range, as % of their mean": 30, "that resistivity along each axis, in r²SCAN": {"a": 13.4, "b": 37.6, "c": 10.1}, "that resistivity from the small cell, in r²SCAN": {"relaxed": 20.5}, "the relaxed defect, in r²SCAN": {"nearest atoms' distances from it, Å (and those of their sites in the perfect crystal)": ["2 Ca at 2.55 (2.38)", "2 Ca at 2.60 (2.49)", "2 Si at 2.86 (2.63)"], "largest move of a host atom, Å": 0.24, "swelling of the crystal at a fixed number of sites, Å³, from the stress": 28.3, "Bader charge, e": -0.91, "host atoms' median Bader charges, e": {"Ca": 1.33, "Si": -1.33}}, "search": {"starts": 4, "of which ended in this form": 4}}, {"defect": "Cl bound to a vacancy on the Ca site", "the added resistivity in the dilute limit, in µΩ·cm per at.%, as a mean over directions": {"r²SCAN": 67.3, "PBEsol": 55.5, "RPBE": 57.1, "LAK": 83.0}, "the methods' range, as % of their mean": 42, "that resistivity along each axis, in r²SCAN": {"a": 67.5, "b": 94.0, "c": 40.3}, "that resistivity from the small cell, in r²SCAN": {"relaxed": 70.7, "with the host's atoms left on their sites": 72.5}, "the relaxed defect, in r²SCAN": {"nearest atoms' distances from it, Å (and those of their sites in the perfect crystal)": ["1 Ca at 2.74 (2.83)", "2 Ca at 2.77 (2.93)", "1 Si at 3.04 (2.68)", "2 Si at 3.15 (2.82)"], "largest move of a host atom, Å": 0.37, "distance from the site's middle, Å": 1.36, "swelling of the crystal at a fixed number of sites, Å³, from the stress": 10.4, "Bader charge, e": -0.84, "host atoms' median Bader charges, e": {"Ca": 1.33, "Si": -1.32}}, "search": {"starts": 2, "of which ended in this form": 2}}, {"defect": "Cl bound to a vacancy on the Si site", "the added resistivity in the dilute limit, in µΩ·cm per at.%, as a mean over directions": {"r²SCAN": 47.1, "PBEsol": 39.4, "RPBE": 41.4, "LAK": 56.6}, "the methods' range, as % of their mean": 37, "that resistivity along each axis, in r²SCAN": {"a": 33.6, "b": 78.9, "c": 28.8}, "that resistivity from the small cell, in r²SCAN": {"relaxed": 47.3, "with the host's atoms left on their sites": 44.5}, "the relaxed defect, in r²SCAN": {"nearest atoms' distances from it, Å (and those of their sites in the perfect crystal)": ["1 Ca at 2.55 (2.18)", "4 Ca at 2.93 (3.00)"], "largest move of a host atom, Å": 0.37, "distance from the site's middle, Å": 0.95, "swelling of the crystal at a fixed number of sites, Å³, from the stress": 12.4, "Bader charge, e": -0.94, "host atoms' median Bader charges, e": {"Ca": 1.33, "Si": -1.33}}, "search": {"starts": 2, "of which ended in this form": 2}}], "where it sits": {"about": "Each place's energy over the lowest one's, in eV, with any host atom that it replaces returned to the crystal. Vibrations are left out, and this doesn't say how much dissolves. The energies depend on the host's chemical potentials, and are given at the two outer bounds, where one of its own point defects costs nothing. A compound that forms a second phase first can stop an eV or more short of either. A functional is left out if those defects lack it, or if in it they would form by themselves. A place that is lowest at both bounds is lowest at any composition, and otherwise these don't settle it.", "at the bound that is rich in Ca": {"between the sites": {"r²SCAN": 2.53, "PBEsol": 2.21, "RPBE": 2.2}, "bound to a vacancy on the Ca site": {"r²SCAN": 4.39, "PBEsol": 4.38, "RPBE": 3.74}, "bound to a vacancy on the Si site": {"r²SCAN": 0.0, "PBEsol": 0.0, "RPBE": 0.0}}, "at the bound that is rich in Si": {"between the sites": {"r²SCAN": 0.72, "PBEsol": 0.39, "RPBE": 0.69}, "bound to a vacancy on the Ca site": {"r²SCAN": 0.0, "PBEsol": 0.0, "RPBE": 0.0}, "bound to a vacancy on the Si site": {"r²SCAN": 0.77, "PBEsol": 0.72, "RPBE": 0.71}}, "halfway between those": {"between the sites": {"r²SCAN": 1.24, "PBEsol": 0.94, "RPBE": 1.09}, "bound to a vacancy on the Ca site": {"r²SCAN": 1.81, "PBEsol": 1.83, "RPBE": 1.52}, "bound to a vacancy on the Si site": {"r²SCAN": 0.0, "PBEsol": 0.0, "RPBE": 0.0}}}, "series": ["The resistivity of Cl between the sites in conductors for wiring", "The resistivity of foreign atoms between the sites of CaSi", "The resistivity of Cl in place of an atom in conductors for wiring", "The resistivity of foreign atoms on the Ca site of CaSi", "The resistivity of foreign atoms on the Si site of CaSi"], "structures, in r²SCAN": {"crystal": {"primitive vectors, Å": [[0.0, 0.0, -3.899], [-4.5422, 0.0, 0.0], [-2.2711, 5.3524, 0.0]], "atoms, Å": ["Ca -2.2711 3.8699 -2.9242", "Ca -4.5422 1.4825 -0.9747", "Si -2.2711 0.7349 -2.9242", "Si -4.5422 4.6175 -0.9747"], "supercell, in primitive vectors": [[0, -4, 0], [3, 1, 2], [-3, 1, 2]]}, "Cl between the sites": {"place in the crystal, Å": [-2.271, 2.507, -0.975], "nearest atoms, from there": ["Cl 0 0 0", "Ca 0 1.526 -2.037", "Ca 0 1.526 2.037", "Ca 2.352 -1.098 0", "Ca -2.352 -1.098 0", "Si 0 -1.969 -2.081", "Si 0 -1.969 2.081", "Si 2.391 2.275 0", "Si -2.391 2.275 0", "Si 0 -3.341 0", "Ca 0 4.378 0", "Ca 2.247 -1.046 -3.898", "Ca -2.247 -1.046 -3.898", "Ca 2.247 -1.046 3.898", "Ca -2.247 -1.046 3.898", "Si 2.29 3.664 1.975", "Si -2.29 3.664 1.975", "Si 2.29 3.664 -1.975", "Si -2.29 3.664 -1.975", "Si 2.286 2.142 -3.901", "Si -2.286 2.142 -3.901", "Si 2.286 2.142 3.901", "Si -2.286 2.142 3.901", "Ca 2.279 -4.024 1.96", "Ca -2.279 -4.024 1.96", "Ca 2.279 -4.024 -1.96", "Ca -2.279 -4.024 -1.96"]}, "Cl bound to a vacancy on the Ca site": {"place in the crystal, Å": [-2.271, 3.87, -2.924], "nearest atoms, from there": ["Cl 0 -0.72 1.159", "Si 2.32 0.767 -1.927", "Si -2.32 0.767 -1.927", "Si 2.357 2.23 0.02", "Si -2.357 2.23 0.02", "Si 2.572 0.89 2.004", "Si -2.572 0.89 2.004", "Ca 0 2.832 1.862", "Ca 0 2.845 -1.853", "Si 0 -3.492 -0.098", "Ca 2.147 -2.316 1.863", "Ca -2.147 -2.316 1.863", "Ca 2.188 -2.373 -1.899", "Ca -2.188 -2.373 -1.899", "Ca 0 0.008 3.797", "Ca 0 0.009 -3.837", "Ca -4.594 0.027 0.009", "Ca 4.594 0.027 0.009", "Si 0 -3.184 -3.88", "Si 2.284 2.225 -3.877", "Si -2.284 2.225 -3.877", "Si 0 -3.174 3.907", "Si 2.282 2.275 3.911", "Si -2.282 2.275 3.911", "Si 0 -4.718 1.978", "Si 0 -4.829 -2.067"]}, "Cl bound to a vacancy on the Si site": {"place in the crystal, Å": [-2.271, 0.735, -2.924], "nearest atoms, from there": ["Cl 0 0.954 0", "Si 0 -1.683 2.153", "Si 0 -1.683 -2.153", "Ca 2.16 0.719 -1.963", "Ca -2.16 0.719 -1.963", "Ca 2.16 0.719 1.963", "Ca -2.16 0.719 1.963", "Ca 2.155 -2.253 0", "Ca -2.155 -2.253 0", "Ca 0 3.505 0", "Si 0 -0.065 -3.941", "Si 0 -0.065 3.941", "Si -4.422 -0.001 0", "Si 4.422 -0.001 0", "Si 2.273 3.918 -1.956", "Si -2.273 3.918 -1.956", "Si 2.273 3.918 1.956", "Si -2.273 3.918 1.956", "Ca 0 3.157 -3.905", "Ca 0 3.157 3.905", "Ca 0 -4.649 1.997", "Ca 0 -4.649 -1.997", "Ca 2.258 -2.257 3.931", "Ca -2.258 -2.257 3.931", "Ca 2.258 -2.257 -3.931", "Ca -2.258 -2.257 -3.931"]}}, "run_times": ["r²SCAN relaxation of the perfect crystal in our DFT code (4 atoms): 26 s on 8 vCPUs (AMD EPYC).", "r²SCAN relaxations from several starts, without symmetry, in our DFT code, 3 runs (64 to 65 atoms): 354 to 1,905 s each on 16 vCPUs (AMD EPYC, AMD EPYC 9755, AMD EPYC 9R45).", "r²SCAN search for lower electronic states in our DFT code, 3 runs (64 to 65 atoms): 159 to 601 s each on 16 vCPUs (AMD EPYC, Intel Xeon).", "PBEsol stresses of the perfect crystal, for its volume, in our DFT code (4 atoms): 43 s on 8 vCPUs (AMD EPYC).", "PBEsol search for lower electronic states in our DFT code, 3 runs (64 to 65 atoms): 147 to 238 s each on 16 vCPUs (Intel Xeon, Intel Xeon 6975P-C).", "RPBE stresses of the perfect crystal, for its volume, in our DFT code (4 atoms): 46 s on 8 vCPUs (AMD EPYC).", "RPBE search for lower electronic states in our DFT code, 3 runs (64 to 65 atoms): 238 to 367 s each on 16 vCPUs (AMD EPYC 9755, Intel Xeon, Intel Xeon 6975P-C).", "r²SCAN relaxation in our DFT code, 3 runs (192 to 193 atoms): 783 to 1,139 s each on 16 vCPUs (AMD EPYC 9755, Intel Xeon).", "r²SCAN residual resistivity in our DFT code, in which at least one calculation stopped for want of memory: 654 s on 16 vCPUs (AMD EPYC 9R45).", "r²SCAN residual resistivity in our DFT code (193 atoms): 26 s on one H100.", "PBEsol residual resistivity in our DFT code, 2 runs (192 to 193 atoms): 736 to 981 s each on 16 vCPUs (AMD EPYC 9755, Intel Xeon).", "RPBE residual resistivity in our DFT code, in which at least one calculation stopped for want of memory, 3 runs: 316 to 700 s each on 16 vCPUs (Intel Xeon, Intel Xeon 6975P-C).", "RPBE residual resistivity in our DFT code, 3 runs (192 to 193 atoms): 21 to 25 s each on one H100.", "LAK stresses of the perfect crystal, for its volume, in our DFT code (4 atoms): 44 s on 8 vCPUs (AMD EPYC).", "LAK residual resistivity in our DFT code, in which at least one calculation stopped for want of memory, 3 runs: 98 to 581 s each on 16 vCPUs (AMD EPYC, Intel Xeon).", "LAK residual resistivity in our DFT code, 3 runs (192 to 193 atoms): 28 to 31 s each on one H100.", "r²SCAN residual resistivity in our DFT code, 7 runs (64 to 192 atoms): 109 to 1,082 s each on 16 vCPUs (AMD EPYC, AMD EPYC 9755, Intel Xeon, Intel Xeon 6975P-C).", "r²SCAN single point on the perfect supercell in our DFT code, 2 runs (64 to 192 atoms): 20 to 118 s each on 16 vCPUs (AMD EPYC, Intel Xeon 6975P-C).", "PBEsol single point on the perfect supercell in our DFT code (192 atoms): 81 s on 16 vCPUs (Intel Xeon 6975P-C).", "RPBE single point on the perfect supercell in our DFT code (192 atoms): 89 s on 16 vCPUs (AMD EPYC 9755).", "r²SCAN stresses of the perfect crystal, for its volume, in our DFT code (4 atoms): 25 s on 8 vCPUs (AMD EPYC).", "PBEsol residual resistivity in our DFT code, in which at least one calculation stopped for want of memory: 696 s on 16 vCPUs (AMD EPYC 9755).", "PBEsol residual resistivity in our DFT code (192 atoms): 25 s on one H100."]}